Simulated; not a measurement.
{"formula": "Y2Zn3In3", "space_group": "Pmmm", "property": "relaxed structure and formation energy", "method": {"name": "r²SCAN", "program": "dft", "known_error": "On alloys and other crystals with few anions or none in our tests, it missed measured formation enthalpies by 0.05 eV per atom and volumes by 1.5% on average. Its competing phases and elements may have used any of our builds. Put on one zero, their energies agreed within 0.13 meV per atom in nine of ten, but about one magnetic run in fifty ended in another state."}, "notes": ["A learned potential took the relaxation's first steps, and DFT finished it. No distortion of lower symmetry was looked for, except any that an order of spins or orbitals brings, so the crystal may be unstable against one.", "The hull is built from a list of measured and predicted phases of these elements, in the same method. Most of those were relaxed by a learned potential and then loosely by DFT, which in a few left the potential's cell as it was.", "In our tests the cohesive energies of 22 transition metals missed by 0.4 eV per atom on average, and a compound carries its elements' errors in proportion.", "The states at the Fermi level are averaged over about 0.1 eV.", "A label such as Zn1 counts that element's sites, in the structure's order.", "The formation energy is relative to hcp Y (ferromagnetic in r²SCAN, unlike the real metal; the moments lower that metal by about 40 meV per Y atom), hcp Zn and tetragonal In.", "Our list of phases has no other structure of this formula, so none was compared."], "values": {"formation_energy_eV_per_atom": -0.403, "energy_above_hull_meV_per_atom": 92, "cohesive_energy_eV_per_atom": 2.88, "band_gap_eV": 0.0, "states_at_fermi_level_per_eV_per_atom": 0.42, "unenhanced_sommerfeld_coefficient_mJ_per_K2_per_mol_of_atoms": 1.0, "density_g_per_cm3": 6.93, "volume_Å3_per_atom": 21.5, "magnetic_order": "none", "dimensions_of_bonding": 3, "is_polar": false, "nearest_neighbours_Å": {"Zn–In": 3.03, "Zn–Zn": 3.05, "Y–Zn": 3.08, "In–In": 3.11}, "neighbours": {"Y": "6 Zn (2 at 3.08 and 4 at 3.11 Å) and 6 In (2 at 3.10, 2 at 3.15 and 2 at 3.17 Å) [cuboctahedron]", "Zn1": "4 Zn at 3.05 Å, 4 Y at 3.08 Å and 4 In at 3.11 Å [cuboctahedron]", "Zn2": "6 In (2 at 3.03, 2 at 3.21 and 2 at 3.23 Å), 2 Zn at 3.05 Å and 4 Y at 3.11 Å [cuboctahedron]", "In1": "4 In at 3.11 Å, 4 Y at 3.15 Å and 4 Zn at 3.23 Å [cuboctahedron]", "In2": "8 Zn (4 at 3.03 and 4 at 3.11 Å) and 4 Y at 3.10 Å [cuboctahedron]", "In3": "4 In at 3.11 Å, 4 Y at 3.17 Å and 4 Zn at 3.21 Å [cuboctahedron]"}, "lowest_mixture_of_other_formulas": [{"formula": "YZnIn", "space_group": "P6_3mc", "share_of_atoms": 0.442, "formation_energy_eV_per_atom": -0.593, "structure_is_by_analogy": true}, {"formula": "YIn3", "space_group": "Pm-3m", "share_of_atoms": 0.304, "formation_energy_eV_per_atom": -0.528, "structure_is_from": "the Materials Project"}, {"formula": "Y2Zn17", "space_group": "R-3m", "share_of_atoms": 0.255, "formation_energy_eV_per_atom": -0.283, "structure_is_from": "the Materials Project"}], "energy_above_that_mixture_meV_per_atom": 92}, "structure": {"cell": {"a": 4.376, "b": 4.431, "c": 8.873}, "sites": [["Y", "2q", 0, 0, 0.2448], ["Zn", "1b", 0.5, 0, 0], ["Zn", "2t", 0.5, 0.5, 0.2358], ["In", "1d", 0.5, 0, 0.5], ["In", "1e", 0, 0.5, 0], ["In", "1g", 0, 0.5, 0.5]], "relaxed_in": "r²SCAN", "before_relaxation": {"source": "a calculated one from the Alexandria database", "space_group": "Pmmm", "cell": {"a": 4.415, "b": 4.457, "c": 8.926}, "sites": [["Y", "2q", 0, 0, 0.2446], ["Zn", "1b", 0.5, 0, 0], ["Zn", "2t", 0.5, 0.5, 0.2379], ["In", "1d", 0.5, 0, 0.5], ["In", "1e", 0, 0.5, 0], ["In", "1g", 0, 0.5, 0.5]]}}, "notes_on_the_results": {"notes": ["No lower state came from starting with parallel or opposed spins."]}, "run_times": {"relaxation_and_ground_state": ["The learned potential PET-MAD, first guess at the structure, which DFT may not use (8 atoms): 12 s on 4 vCPUs (Intel Xeon).", "r²SCAN single point, 9 runs (8 atoms): from 13 s (180 k-points, light settings) to 42 s (512 k-points) on 4 vCPUs (Intel Xeon), summing to 3.5 min.", "r²SCAN single point, 4 runs (16 atoms, spin-polarised, light settings): from 6 s (90 k-points) to 18 s (96 k-points) on 16 vCPUs, summing to 38 s.", "r²SCAN relaxation, 2 runs (8 atoms): 9 s (216 k-points, 5 steps) and 11 s (512 k-points, 3 steps) on 16 vCPUs.", "r²SCAN single point with band energies (8 atoms, 294 k-points, bands at 246 k-points): 9 s on 16 vCPUs (AMD EPYC).", "Together these used 33 vCPU-minutes."]}}